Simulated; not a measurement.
{"material": "amorphous SiO₂/largely crystalline HfO₂ with an oxide layer of 75% Ba and 25% Ga", "family": "dipole layers between amorphous silica and largely crystalline hafnia", "design": {"dopant": "Ba", "codopant": "Ga", "share": 25}, "added_cations_1e14_per_cm2": {"Ba": 5.44, "Ga": 1.81}, "method": "Learned potentials made this structure. NEP89 quenched the two films, and PET-MAD relaxed them, and then, with every mass set to 25 u, melted the middle of the stack at 5000 K, held it at 3200 K for 4.5 ps, cooled it to 1400 K in 9 ps and then to 100 K, and relaxed it. r²SCAN at 500 eV (PAW, Γ point, dipole correction) then relaxed it for up to 12 steps, towards 0.12 eV/Å. Atoms tagged 0 stayed where the potentials put them, and those tagged 2 moved as one body. The undoped stacks' and crystalline oxides' values were calculated beforehand in the DFT code, with the same PAW files. A threshold shift is the vacuum step of a blank, which is the same stack with a layer of HfO₂, less this stack's.", "check_against_measurements": "This method missed its check: for six elements, differences between mean shifts were 0.32 V off, where 0.25 was allowed and predicting no change gives 0.44. That supports a large change's direction, and not its size. The other quantities are unchecked. No measured shift was compared for Ba. No measured shift was compared for Ga.", "limits": "There is no silicon channel, gate metal or fixed charge, and the layer was put at the interface by hand. The potentials have no explicit long-range electrostatics. PET-MAD's energies favour large dipoles more than r²SCAN's do, so it probably exaggerates differences between layers. The slab's free faces can set its gap. The melt's height is fixed by an assumed volume for each oxide, which the added thickness mostly repeats.", "note": "This is one small glass. Its step scatters from glass to glass by 0.6 to 1.2 V, depending on the layer, so only the mean of many is a prediction. A state's shares are as the DFT code divides it among the atoms, and another division would give other shares.", "zero_of_the_shifts": "The blank only adds HfO₂ to HfO₂, which should shift nothing, yet its vacuum step lies 0.26 ± 0.05 V from that of the stack with no layer, for an unknown cause. So the zero of these shifts is unsure by about that much, and those from the blank were mostly more negative than the measured ones.", "threshold_shift_of_all_cells_V": {"mean": -0.986, "standard_error": 0.088, "cells": 128, "mean_from_the_stack_with_no_layer": -0.721}, "r2SCAN": {"vacuum_step_hafnia_less_silica_eV": -0.217, "slab_gap_eV": 3.794, "highest_filled_state_shares": {"O": 0.94, "Si": 0.0, "Hf": 0.02, "Ba": 0.01, "Ga": 0.02}, "lowest_empty_state_shares": {"O": 0.59, "Si": 0.32, "Hf": 0.01, "Ba": 0.07, "Ga": 0.01}, "threshold_shift_V": -1.624, "largest_force_left_eV_per_angstrom": 0.069, "dopants": {"Ba": {"effective_coordination_number": 5.69, "oxygen_bond_angstrom": 2.745, "share_of_its_oxygens_on_Si": 0.21, "share_of_its_oxygens_on_Hf": 0.79}, "Ga": {"effective_coordination_number": 3.63, "oxygen_bond_angstrom": 1.833, "share_of_its_oxygens_on_Si": 0.25, "share_of_its_oxygens_on_Hf": 0.5}}, "Si_O_Si_bridges": 45, "oxygens_on_one_Si": 6, "O_O_bonds": 0}, "structure_from_the_learned_potentials": {"cell_angstrom": [10.5, 10.5, 30.0], "elements": "O Si O Si O O Si Si O Si O Si O O O O Si O O O O Si Si O O O Si O O O O O Si O O O O Si O O O O Si O O Si Si Si O O O Si O O Si O O O O O O Si Si O O O O O Si Si Si Si O Hf O O Hf O O O Hf Hf O O O Hf O Hf O Hf O O Hf O O O O Hf O O O O O Hf Hf O O Hf Hf O O Hf Hf O Hf O O Hf O O O O O O O O Hf O Hf O Hf O O O O O O Hf O O O Hf Hf Hf O Ba Ba Ba Ba O O Ba Ba O O O O Ga Ga O O", "tags": "00111000011111000101011110011001010101110110101111110011011000000000001111222222211212111121222212111111212122222222212111122221112212121111211111111111111111111", "positions_angstrom": [[10.264, 2.8, 5.627], [2.263, 7.018, 7.171], [4.185, 5.89, 13.748], [6.47, 1.63, 13.582], [4.076, 7.281, 10.966], [3.798, 2.827, 8.416], [10.419, 5.594, 7.667], [8.931, 3.667, 6.136], [3.517, 6.931, 6.168], [5.54, 6.685, 13.719], [6.61, 1.296, 10.341], [3.185, 3.452, 9.861], [7.492, 3.956, 11.224], [4.426, 9.974, 10.774], [2.628, 7.058, 8.752], [5.298, 7.05, 7.992], [6.586, 6.3, 8.584], [3.157, 1.351, 12.333], [7.691, 7.498, 8.649], [8.649, 6.372, 10.78], [1.378, 5.684, 6.988], [1.724, 1.392, 11.536], [5.025, 8.548, 11.374], [9.044, 2.326, 10.044], [1.162, 10.414, 11.171], [4.754, 1.205, 6.475], [3.985, 2.627, 6.812], [6.5, 8.922, 10.7], [1.984, 2.424, 10.278], [5.816, 10.239, 8.445], [1.142, 0.468, 6.257], [5.251, 8.215, 12.987], [9.658, 3.0, 8.697], [7.097, 1.999, 14.98], [2.437, 2.69, 6.263], [2.728, 3.668, 13.259], [10.167, 6.987, 8.443], [7.287, 5.561, 11.226], [2.679, 5.046, 10.167], [5.779, 0.244, 13.23], [7.506, 3.908, 5.349], [1.546, 7.803, 10.781], [5.898, 10.357, 10.05], [3.308, 9.922, 7.567], [0.674, 2.139, 12.526], [5.055, 7.336, 6.405], [0.796, 9.215, 10.138], [9.042, 7.428, 9.565], [6.203, 5.815, 10.065], [7.761, 1.87, 12.533], [9.706, 8.78, 10.178], [1.102, 3.404, 13.51], [1.452, 8.335, 6.663], [1.031, 9.946, 8.664], [2.732, 6.707, 10.258], [4.319, 3.314, 11.02], [5.306, 8.948, 6.181], [0.257, 4.737, 13.327], [6.747, 6.032, 12.698], [5.923, 6.235, 5.539], [10.247, 4.506, 8.849], [1.723, 9.815, 7.242], [6.281, 4.722, 6.111], [6.855, 5.044, 7.6], [4.933, 3.802, 6.182], [8.547, 2.899, 7.518], [9.44, 5.187, 6.445], [0.447, 2.175, 8.112], [0.943, 2.064, 6.542], [4.836, 10.209, 7.14], [3.9, 2.805, 12.519], [7.709, 2.34, 10.988], [5.638, 6.504, 18.295], [0.421, 9.28, 19.157], [0.705, 6.39, 24.587], [0.7, 8.832, 24.649], [9.454, 2.444, 24.226], [2.451, 6.439, 22.628], [4.2, 6.389, 24.586], [2.452, 1.192, 22.645], [2.451, 7.685, 24.218], [1.631, 3.842, 19.434], [1.992, 0.022, 18.702], [9.451, 9.164, 22.836], [8.178, 5.631, 18.631], [5.954, 2.444, 24.226], [7.19, 7.852, 20.502], [5.96, 9.391, 20.413], [5.353, 9.791, 15.867], [2.979, 6.641, 20.628], [5.948, 6.443, 22.628], [1.615, 3.108, 17.616], [0.704, 5.026, 23.11], [2.452, 3.91, 22.829], [7.702, 8.832, 24.651], [0.702, 3.588, 24.645], [7.584, 0.123, 20.951], [9.452, 7.688, 24.219], [7.749, 8.322, 16.944], [3.622, 7.679, 16.85], [2.838, 9.528, 14.304], [9.556, 5.868, 15.953], [4.218, 0.042, 20.97], [9.462, 5.897, 20.299], [4.202, 10.278, 23.127], [0.628, 10.274, 20.987], [9.454, 6.44, 22.632], [9.121, 7.073, 17.422], [7.703, 10.28, 23.129], [5.953, 3.914, 22.831], [7.703, 1.146, 24.604], [2.452, 2.441, 24.227], [0.702, 10.278, 23.127], [9.456, 3.91, 22.827], [7.705, 5.026, 23.108], [0.705, 1.144, 24.603], [4.2, 8.83, 24.647], [9.36, 1.263, 20.439], [4.203, 1.144, 24.602], [5.799, 9.581, 18.509], [4.398, 5.156, 21.002], [6.2, 3.324, 17.909], [9.536, 0.174, 18.776], [5.953, 9.168, 22.839], [7.706, 3.589, 24.641], [5.952, 1.196, 22.645], [5.951, 7.686, 24.218], [0.432, 8.229, 17.267], [5.675, 8.137, 16.992], [2.863, 5.509, 18.907], [4.202, 5.026, 23.11], [2.451, 9.164, 22.836], [7.671, 5.116, 21.021], [9.453, 1.19, 22.646], [9.654, 7.665, 19.508], [7.7, 6.391, 24.582], [8.373, 2.729, 19.644], [2.409, 0.929, 20.43], [3.213, 2.634, 19.858], [4.576, 7.771, 20.588], [4.201, 3.587, 24.643], [0.335, 4.234, 16.541], [2.039, 6.925, 17.615], [6.107, 6.285, 20.214], [0.667, 2.298, 20.36], [2.036, 0.614, 16.178], [5.723, 2.624, 20.422], [7.448, 0.697, 17.057], [4.522, 4.716, 16.556], [5.278, 2.791, 13.354], [0.867, 2.868, 15.036], [1.927, 7.001, 13.873], [8.339, 4.254, 14.284], [0.811, 5.217, 20.96], [1.886, 7.859, 19.533], [9.058, 3.3, 16.818], [1.843, 5.61, 16.13], [7.924, 3.809, 18.161], [4.6, 9.757, 14.228], [6.104, 6.863, 15.215], [0.204, 5.261, 18.468]]}, "structure_after_r2SCAN": {"cell_angstrom": [10.5, 10.5, 30.0], "elements": "O Si O Si O O Si Si O Si O Si O O O O Si O O O O Si Si O O O Si O O O O O Si O O O O Si O O O O Si O O Si Si Si O O O Si O O Si O O O O O O Si Si O O O O O Si Si Si Si O Hf O O Hf O O O Hf Hf O O O Hf O Hf O Hf O O Hf O O O O Hf O O O O O Hf Hf O O Hf Hf O O Hf Hf O Hf O O Hf O O O O O O O O Hf O Hf O Hf O O O O O O Hf O O O Hf Hf Hf O Ba Ba Ba Ba O O Ba Ba O O O O Ga Ga O O", "tags": "00111000011111000101011110011001010101110110101111110011011000000000001111222222211212111121222212111111212122222222212111122221112212121111211111111111111111111", "positions_angstrom": [[10.264, 2.8, 5.627], [2.263, 7.018, 7.171], [4.65, 5.72, 13.952], [6.647, 1.69, 13.644], [4.105, 7.256, 11.047], [3.798, 2.827, 8.416], [10.419, 5.594, 7.667], [8.931, 3.667, 6.136], [3.517, 6.931, 6.168], [5.976, 6.526, 13.759], [6.76, 1.14, 10.394], [3.236, 3.46, 9.861], [7.491, 3.847, 10.951], [4.572, 9.893, 10.892], [2.628, 7.058, 8.752], [5.298, 7.05, 7.992], [6.586, 6.3, 8.584], [3.265, 1.319, 12.276], [7.691, 7.498, 8.649], [8.734, 6.272, 10.688], [1.378, 5.684, 6.988], [1.808, 1.385, 11.523], [5.173, 8.441, 11.442], [9.149, 2.239, 10.036], [1.205, 10.423, 11.157], [4.754, 1.205, 6.475], [3.985, 2.627, 6.812], [6.598, 8.801, 10.65], [2.037, 2.434, 10.278], [5.816, 10.239, 8.445], [1.142, 0.468, 6.257], [5.578, 8.043, 13.005], [9.658, 3.0, 8.697], [7.178, 2.168, 15.066], [2.437, 2.69, 6.263], [2.907, 3.722, 13.053], [10.167, 6.987, 8.443], [7.392, 5.434, 11.136], [2.756, 5.054, 10.174], [6.081, 0.223, 13.378], [7.506, 3.908, 5.349], [1.594, 7.819, 10.773], [5.984, 10.252, 10.061], [3.308, 9.922, 7.567], [0.799, 2.12, 12.555], [5.055, 7.336, 6.405], [0.82, 9.21, 10.146], [9.052, 7.422, 9.556], [6.238, 5.838, 10.08], [7.909, 1.952, 12.566], [9.731, 8.758, 10.195], [1.379, 3.311, 13.544], [1.452, 8.335, 6.663], [1.031, 9.946, 8.664], [2.773, 6.722, 10.266], [4.446, 3.254, 10.922], [5.306, 8.948, 6.181], [0.509, 4.637, 13.545], [7.033, 5.83, 12.657], [5.923, 6.235, 5.539], [10.247, 4.506, 8.849], [1.723, 9.815, 7.242], [6.281, 4.722, 6.111], [6.855, 5.044, 7.6], [4.933, 3.802, 6.182], [8.547, 2.899, 7.518], [9.44, 5.187, 6.445], [0.447, 2.175, 8.112], [0.943, 2.064, 6.542], [4.836, 10.209, 7.14], [4.053, 2.754, 12.428], [7.813, 2.256, 10.982], [6.569, 6.17, 18.237], [1.42, 8.926, 19.26], [1.739, 6.025, 24.616], [1.734, 8.466, 24.678], [10.488, 2.078, 24.255], [3.484, 6.074, 22.657], [5.234, 6.024, 24.614], [3.486, 0.826, 22.673], [3.484, 7.32, 24.246], [2.551, 3.451, 19.439], [2.971, -0.345, 18.746], [10.485, 8.799, 22.864], [9.03, 5.369, 18.732], [6.987, 2.078, 24.255], [8.184, 7.492, 20.444], [6.951, 9.024, 20.427], [6.218, 9.482, 15.868], [3.984, 6.232, 20.644], [6.982, 6.078, 22.657], [2.414, 2.756, 17.591], [1.738, 4.661, 23.139], [3.485, 3.544, 22.858], [8.736, 8.467, 24.68], [1.736, 3.223, 24.674], [8.602, -0.256, 20.971], [10.485, 7.322, 24.248], [8.625, 8.043, 16.905], [4.524, 7.359, 16.856], [3.382, 9.341, 14.578], [10.357, 5.642, 16.134], [5.228, -0.306, 20.992], [10.465, 5.516, 20.372], [5.236, 9.913, 23.156], [1.635, 9.908, 21.032], [10.488, 6.074, 22.661], [9.975, 6.878, 17.572], [8.737, 9.914, 23.158], [6.987, 3.549, 22.86], [8.737, 0.781, 24.632], [3.486, 2.076, 24.256], [1.736, 9.913, 23.156], [10.489, 3.544, 22.856], [8.739, 4.661, 23.137], [1.739, 0.779, 24.632], [5.234, 8.465, 24.676], [10.324, 0.892, 20.445], [5.237, 0.779, 24.631], [6.76, 9.282, 18.523], [5.42, 4.781, 20.991], [7.094, 3.055, 18.064], [10.555, -0.174, 18.764], [6.987, 8.803, 22.868], [8.739, 3.223, 24.67], [6.986, 0.83, 22.673], [6.985, 7.321, 24.246], [1.342, 7.923, 17.326], [6.554, 7.841, 17.016], [3.769, 5.136, 18.88], [5.235, 4.66, 23.139], [3.485, 8.799, 22.865], [8.674, 4.738, 21.059], [10.487, 0.825, 22.675], [10.662, 7.3, 19.602], [8.734, 6.026, 24.61], [9.342, 2.368, 19.664], [3.416, 0.576, 20.455], [4.172, 2.269, 19.806], [5.576, 7.387, 20.572], [5.235, 3.222, 24.672], [1.086, 3.958, 16.614], [2.978, 6.636, 17.658], [7.132, 5.91, 20.158], [1.646, 1.917, 20.4], [2.275, 0.344, 16.314], [6.672, 2.272, 20.508], [8.082, 0.566, 16.959], [5.332, 4.311, 16.658], [5.402, 2.726, 13.284], [1.48, 2.664, 15.03], [2.392, 6.744, 14.057], [8.696, 4.411, 14.578], [1.862, 4.864, 20.996], [2.878, 7.489, 19.578], [9.773, 3.018, 16.792], [2.595, 5.314, 16.22], [8.828, 3.53, 18.279], [5.13, 9.583, 14.446], [6.814, 6.653, 15.128], [0.989, 4.75, 18.616]]}, "run_times": ["melt and quench of 2 cells with the learned potential PET-MAD, 64 runs (161 atoms): 2,061 to 5,702 s each on 4 vCPUs (AMD EPYC, Intel Xeon).", "r²SCAN relaxation, 128 runs (161 atoms): 118 to 1,322 s each on 16 vCPUs (AMD EPYC, Intel Xeon).", "HSE06 single point, 4 runs (161 atoms): 533 to 965 s each on 16 vCPUs (AMD EPYC, Intel Xeon)."]}